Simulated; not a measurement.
{"formula": "MoS2", "space_group": "P6_3/mmc", "property": "refractive index and optical absorption", "method": {"name": "r²SCAN+rVV10 by independent particles, moved to HSE06's gap, without excitons, local fields, phonons or spin–orbit coupling", "program": "dft", "known_error": "In our tests on 54 crystals with direct gaps over 1.2 eV, it missed the refractive index measured below the gap by 3% on average, while Abbe numbers were about a quarter too high, and absorption near the edge was often only half the measured."}, "notes": ["Local fields would lower the index and the absorption most for light polarised perpendicular to its layers. In our tests on four layered semiconductors, that index less the one within the layers was 0.2 to 0.6 too high, so a large birefringence may be half the real one, and a small one many times too small or of the wrong sign.", "The onsets share the error of HSE06's gap. In our tests on 150 semiconductors to which it gave 1 to 4 eV, HSE06 missed the measured gap by 0.3 eV on average, and was up to about 1 eV too narrow in ionic ones."], "caution": "Some of these results are doubtful; see the notes after them.", "values": {"refractive_index_at_long_wavelengths": 3.45, "electronic_permittivity": 11.9, "refractive_index_at_589_nm": 4.58, "refractive_index_at_589_nm_by_polarisation": {"across c": 5.16, "along c": 3.11}, "birefringence_at_long_wavelengths": 0.812, "birefringence_at_589_nm": 2.047, "abbe_number": null, "onset_of_direct_absorption_at_1_per_μm_eV": 2.12, "onset_above_band_gap_eV": 0.68, "onset_of_direct_absorption_at_10_per_μm_eV": 2.15, "direct_absorption_at_589_nm_per_μm": 0, "efficiency_of_an_ideal_solar_cell_0.5_μm_thick_by_direct_absorption_percent": 12.3}, "measured": ["Measured: electronic permittivity 15.2 (2H, in the basal plane, 298 K, Lorentz oscillator reflectance fit).", "Measured: electronic permittivity 15.2 (single crystal, in the basal plane, oscillator fit to polarized infrared reflectance).", "Measured: electronic permittivity 6.25 (2H, single crystal, along c, 298 K, infrared reflectance).", "Measured: refractive index 4.7 (hexagonal, at 589 nm, single value for anisotropic crystal).", "Measured: refractive index 4.336 (2H, at 852 nm, in the basal plane).", "Measured: refractive index 4.7 (molybdenite, at 589.3 nm).", "Measured: refractive index 4.33 (2H molybdenite, at 589 nm, in the basal plane).", "Measured: refractive index 4.336 (molybdenite, in the basal plane).", "Measured: size of the birefringence 2.3 (single crystal).", "Measured: size of the birefringence 1.34 (layered, uniaxial, at 1550 nm, optically negative, spectroscopic ellipsometry)."], "structure": {"cell": {"a": 3.176, "c": 12.515}, "sites": [["Mo", "2b", 0, 0, 0.25], ["S", "4f", "1/3", "2/3", 0.1258]], "relaxed_in": "r²SCAN+rVV10", "starting_structure": "a calculated one from the Materials Project"}, "ground_state": {"method": "r²SCAN+rVV10", "program": "dft", "energy_above_hull_meV_per_atom": 5, "magnetic_order": "none"}, "notes_on_the_results": {"notes": ["Every transition is moved up by 0.35 eV, which makes the least direct gap 2.12 eV, as in HSE06. The band gap in HSE06 is 1.44 eV, and without phonons nothing is absorbed between the two.", "The transition across r²SCAN+rVV10's least direct gap, at H, is allowed: its Kane energy 2|p|²/m is 2.7 eV, as a mean over polarisations (4.1 across c and 0.00 along c). Several states lie at each end, and the Kane energy is summed over those at one end.", "Some polarisation reaches 1 per μm at 2.12 eV, and at 2.79 eV all of them do, a spread of 0.67 eV. By axis, it is first reached at 2.12 eV across c and 2.79 eV along c.", "Up to 9 eV, the mean ε₂, smoothed, has peaks of 22 at 3.2 eV and 14 at 5.6 eV.", "The mean index rises by 0.3242 from 656 to 486 nm, for an Abbe number of 11.1, which doesn't count, since the crystal absorbs at or near those wavelengths.", "Sunlight (AM1.5G) offers 31.3 mA/cm² above the band gap of 1.44 eV, of which a film 500 nm thick on a mirror, with no reflection at its front, absorbs 12.0. With only the radiative loss of a perfect absorber with that gap, a film's efficiency would be 12.3%. That counts only direct absorption. With so indirect a gap a real film also absorbs with a phonon's help, as silicon does, and could be far more efficient.", "The remaining notes are on the crystal's structure and ground state.", "The crystal lies 5 meV per atom above another structure of this formula, a measured one (COD 1531960) in space group P6_3/mmc too but with its atoms arranged differently.", "At its size, the gap in r²SCAN+rVV10 is typically 20 to 40% too narrow, by our tests, and can be under half the real one."]}, "run_times": {"this_property": ["HSE06 single point with band energies (6 atoms, 243 k-points, bands at 2 k-points): 26 s on 16 vCPUs (AMD EPYC).", "r²SCAN+rVV10 single point with independent-particle optics, 2 runs (6 atoms, 243 k-points): 7 s (1 k-point for the optics, 21 empty bands) and 2.0 min (33 empty bands) on 4 vCPUs.", "Together these used 16 vCPU-minutes."]}}